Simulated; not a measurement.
{"formula": "CoRh2Pt8", "space_group": "C2/m", "property": "magnetic ground state among collinear orders", "method": {"name": "r²SCAN", "program": "dft", "known_error": "On metals of V to Ni other than oxides and halides in our tests, it told rightly whether a magnet has a net moment or is an antiferromagnet in 82 of 96, made strong magnets' net moments 14% too large on average, and gave moments to 13 of 22 that have no magnetic order. Its competing phases and elements may have used any of our builds. Put on one zero, their energies agreed within 0.13 meV per atom in nine of ten, but about one magnetic run in fifty ended in another state."}, "notes": ["The moments are spins alone, and a site's is that within a sphere whose radius is about 0.4 of its atom's shortest bond.", "A label such as Pt1 counts that element's sites, in the structure's order.", "The values with spin–orbit coupling rest on a further run, with no atom moved and the spins started along c. All the others leave it out.", "Moments that are too large can reverse the polarisation's sign, as they do in iron.", "r²SCAN puts the magnetic metals Cr, Fe and Co too low in energy beside many of their compounds, so one that has been made can seem unstable, most of all where that element is among its competing phases.", "In our tests r²SCAN made most magnetic metals' net moments too large, a few by over half. A weak moment can be several times too large, and even a large one may not be real.", "The magnetic orders were compared without spin–orbit coupling, which is strong on Rh, and can change which is lowest."], "caution": "Some of these results are doubtful; see the notes after them.", "structure": {"cell": {"a": 14.047, "b": 3.887, "c": 6.168, "beta": 105.35}, "sites": [["Co", "2a", 0, 0, 0], ["Rh", "4i", 0.2755, 0, 0.3688], ["Pt", "4i", 0.0918, 0, 0.4453], ["Pt", "4i", 0.181, 0, 0.9134], ["Pt", "4i", 0.3653, 0, 0.8189], ["Pt", "4i", 0.4542, 0, 0.2691]], "relaxed_in": "r²SCAN", "starting_structure": "a calculated one from the Alexandria database"}, "values": {"magnetic_order": "ferromagnetic", "kind_of_order_is_decided_in_this_method": true, "net_moment_μB_per_formula_unit": 6.37, "magnetisation_T": 0.46, "site_moments_μB": {"Co": 2.33, "Rh": 0.82, "Pt1": 0.37, "Pt2": 0.3, "Pt3": 0.35, "Pt4": 0.3}, "spin_polarisation_at_fermi_level_percent": -2, "with_spin_orbit": {"sizes_of_spin_moments_μB": {"Co": 2.3, "Rh": 0.71, "Pt": 0.27}, "net_spin_moment_μB_per_formula_unit": 5.69}, "without_it_on_the_same_k_points": {"sizes_of_spin_moments_μB": {"Co": 2.32, "Rh": 0.79, "Pt": 0.32}, "net_spin_moment_μB_per_formula_unit": 6.21}, "list_of_orders": [{"order": "parallel spins", "energy_meV_per_magnetic_atom": 0}, {"order": "spins opposed in none of the Rh–Rh pairs at 2.74 Å, none of the Co–Co pairs at 3.89 Å, half of the Co–Rh pairs at 3.94 Å, half at 4.76 Å and none of the Co–Co pairs at 6.17 Å (0.2 to 0.5 μB on Rh)", "energy_meV_per_magnetic_atom": 87}, {"order": "spins opposed in all of the Rh–Rh pairs at 2.74 Å, none of the Co–Co pairs at 3.89 Å, all of the Co–Rh pairs at 3.94 Å, none at 4.76 Å and none of the Co–Co pairs at 6.17 Å (0.2 μB on Rh)", "energy_meV_per_magnetic_atom": 89}]}, "ground_state": {"method": "r²SCAN", "program": "dft", "energy_above_hull_meV_per_atom": 7}, "notes_on_the_results": {"notes": ["By their coarse meshes of k-points, the list's energies can be several meV off.", "The polarisation is averaged over about 0.1 eV, and is negative since it favours the minority spin.", "This is the lowest state found from 15 collinear starts. The list's distances and energies, per Co, are from rougher runs with fewer k-points, on the structure relaxed from parallel spins. With the two compared states relaxed and with the full k-points, the best other state lies 78 meV per Co higher. The list leaves out further states, from +91 up."]}}